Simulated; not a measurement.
{"formula": "EuY3V4O16", "space_group": "C222", "property": "electric field gradients and quadrupole couplings", "method": {"name": "r²SCAN", "program": "dft", "known_error": "In our tests on 74 crystals, none a known magnet or with a U, 83 quadrupole couplings lay typically 10% from the measured ones, but small ones can be far off, and in four salts with nearly degenerate d orbitals Fe's Mössbauer splittings were mostly 1.6 to 3 times too large."}, "notes": ["The gradients are for atoms at rest. Vzz is the tensor's principal value of largest size. A coupling is the size of eQVzz/h, for the isotope's tabulated quadrupole moment Q (Stone, IAEA, INDC(NDS)-0833, 2021). A site's number counts its element's sites in the structure's order.", "Spin–orbit coupling is left out, which can move the gradients at and beside Eu. In our tests it moved some heavy elements' by next to nothing, and Bi's in Bi₂Se₃ by over half.", "The gradients are those of the magnetic state, whose order, uneven filling of the orbitals or slight distortion can give a site a gradient or an asymmetry that the structure's symmetry forbids. Where it makes a site's atoms differ, the largest is given. An NQR line leaves out the hyperfine field of that order, which would split it.", "The remaining notes are on the crystal's structure and ground state.", "r²SCAN puts Eu's filled 4f levels too high, which narrows the gap of a compound of divalent Eu or closes it, and its volume can be 5% too small. It also binds trivalent Eu too weakly, by about 0.6 eV for each Eu atom beyond its usual error, in our test against measurement.", "Beside the open 4f shell of trivalent Ce, Eu or Yb, the gap in r²SCAN usually opens at the 4f levels, and was 4 to 8 times too narrow in our tests on five oxides.", "r²SCAN can choose the wrong magnetic order, or give one to a crystal that really has none."], "caution": "Some of these results are doubtful; see the notes after them.", "values": {"sites": {"Eu": {"Vzz_1e21_V_per_m2": null}, "Y1": {"Vzz_1e21_V_per_m2": 4.77, "asymmetry": 0.09}, "Y2": {"Vzz_1e21_V_per_m2": 3.55, "asymmetry": 0.05}, "V1": {"Vzz_1e21_V_per_m2": -3.5, "asymmetry": 0.1, "Vzz_axis": "along a", "isotope": "51V", "quadrupole_coupling_size_MHz": 4.4, "highest_NQR_line_MHz": 0.941}, "V2": {"Vzz_1e21_V_per_m2": -3.99, "asymmetry": 0.02, "Vzz_axis": "along a", "isotope": "51V", "quadrupole_coupling_size_MHz": 5.01, "highest_NQR_line_MHz": 1.07}, "V3": {"Vzz_1e21_V_per_m2": -4.44, "asymmetry": 0.01, "Vzz_axis": "along a", "isotope": "51V", "quadrupole_coupling_size_MHz": 5.58, "highest_NQR_line_MHz": 1.2}, "O1": {"Vzz_1e21_V_per_m2": 2.13, "asymmetry": 0.6, "isotope": "17O", "quadrupole_coupling_size_MHz": 1.32, "highest_NQR_line_MHz": 0.373}, "O2": {"Vzz_1e21_V_per_m2": 1.97, "asymmetry": 0.72, "isotope": "17O", "quadrupole_coupling_size_MHz": 1.22, "highest_NQR_line_MHz": 0.337}, "O3": {"Vzz_1e21_V_per_m2": 1.82, "asymmetry": 0.86, "isotope": "17O", "quadrupole_coupling_size_MHz": 1.12, "highest_NQR_line_MHz": 0.305}, "O4": {"Vzz_1e21_V_per_m2": 2.01, "asymmetry": 0.72, "isotope": "17O", "quadrupole_coupling_size_MHz": 1.24, "highest_NQR_line_MHz": 0.345}}}, "structure": {"cell": {"a": 6.303, "b": 10.108, "c": 10.137}, "sites": [["Eu", "2a", 0, 0, 0], ["Y", "2c", 0.5, 0, 0.5], ["Y", "4k", 0.25, 0.25, 0.2516], ["V", "2b", 0, 0.5, 0], ["V", "2d", 0, 0, 0.5], ["V", "4k", 0.25, 0.25, 0.7468], ["O", "8l", 0.0752, 0.1593, 0.838], ["O", "8l", 0.0766, 0.3424, 0.656], ["O", "8l", 0.1707, 0.4069, 0.092], ["O", "8l", 0.1731, 0.0919, 0.4083]], "relaxed_in": "r²SCAN", "starting_structure": "a guess, made by putting other elements into another crystal's structure, and relaxing or resizing it with learned potentials"}, "ground_state": {"method": "r²SCAN", "program": "dft", "energy_above_hull_meV_per_atom": 1, "magnetic_order": "ferromagnetic", "kind_of_order_is_decided_in_this_method": false}, "notes_on_the_results": {"notes": ["In 10²¹ V/m², Vzz comes out as +6.88 (asymmetry 0.18) at Eu. That isn't given as a value, since the f shell isn't half full, and this calculation can't be relied on for which of its orbitals are filled.", "By Löwdin's projections, V1's d orbitals hold 3.27 electrons, and dxy + dx²−y² − (dxz + dyz)/2 − dz² is −0.01, with z along the axis of Vzz; V2's d orbitals hold 3.27 electrons, and dxy + dx²−y² − (dxz + dyz)/2 − dz² is −0.01, with z along the axis of Vzz; V3's d orbitals hold 3.27 electrons, and dxy + dx²−y² − (dxz + dyz)/2 − dz² is −0.02, with z along the axis of Vzz. These counts move charge from anions to cations, so they compare only between sites with like neighbours, and to about 0.03 electron. A positive imbalance makes Vzz more positive, but uneven p orbitals, which aren't counted, often outweigh it.", "Where the asymmetry is near 1, Vzz's sign and axis say little.", "The remaining notes are on the crystal's structure and ground state.", "Its Eu has a moment of about 6 μB, which marks it as trivalent, or nearly so. The real trivalent ion has no moment in its ground state, since its orbital moment, which is left out here, cancels its spin. r²SCAN also puts its one empty majority-spin 4f level at or just above the Fermi level, which closes any real gap or makes it far too narrow.", "The magnetic order is undecided, since the lowest states are too close to rank with confidence.", "The gap depends on the order: in r²SCAN and on the same k-points, another state, with opposed spins and no net moment, has a gap that is 0.06 eV wider."]}, "run_times": {"this_property": ["r²SCAN single point with electric field gradients (24 atoms, 144 k-points, spin-polarised): 2.3 min on 16 vCPUs (Intel Xeon).", "r²SCAN single point (24 atoms, 144 k-points, spin-polarised): 2.4 min on 16 vCPUs (Intel Xeon).", "Together these used 76 vCPU-minutes."]}}